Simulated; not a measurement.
{"formula": "Bi2(CO3)3", "space_group": "I2_13", "property": "Seebeck coefficient against doping and temperature", "of": {"carriers": "holes"}, "method": {"name": "Boltzmann equation at a constant relaxation time, on HSE06's bands with spin–orbit coupling, as our own script fitted them to its levels and r²SCAN's", "program": "The DFT code and BoltzTraP2 26.3.1", "known_error": "In our only tests with gaps over 1 eV in r²SCAN, on three oxides and TiCoSb, whose gaps reach 2.2 eV, it fell short of all 14 measured coefficients, typically by a third."}, "notes": ["BoltzTraP2 interpolated the bands from 53 k-points that symmetry leaves distinct, and misses further points near the edges by about 2 meV.", "Each mass is that of one parabolic band with as many holes and the same conductivity or Seebeck coefficient.", "While one sign of carrier conducts, the coefficient depends on how the relaxation time changes with energy, and not on its length. The second set of values has scattering in proportion to the density of states, which in doped crystals missed measurements by more, nearly always falling short, and sometimes had the wrong sign.", "The highest power factor is sought among the dopings of 10¹⁷ to 10²¹ per cm³ that give the coefficient the carriers' own sign, and leave the Fermi level within 0.5 eV of the gap.", "Doping only moves the Fermi level in the static crystal's bands, which is crude at 10²¹ per cm³. Phonon drag and polarons are left out, and whether the crystal can be so doped or so heated isn't calculated.", "The remaining notes are on the crystal's structure and ground state.", "With spin–orbit coupling a gap in r²SCAN is usually too narrow, so it needn't be nearer the real one than the gap without."], "values": {"net_doping_per_cm3": [1e+18, 1e+19, 1e+20, 1e+21], "seebeck_coefficient_microvolt_per_K": {"300 K": [587, 391, 211, 92], "600 K": [708, 510, 316, 140], "900 K": [757, 558, 361, 170]}, "seebeck_coefficient_with_scattering_by_density_of_states_microvolt_per_K": {"300 K": [506, 310, 130, 50], "600 K": [624, 426, 237, 108], "900 K": [701, 503, 310, 149]}, "conductivity_over_relaxation_time_1e18_per_ohm_m_s": {"300 K": [0.015, 0.15, 1.5, 13], "600 K": [0.013, 0.13, 1.3, 12], "900 K": [0.012, 0.12, 1.2, 11]}, "fermi_level_below_the_valence_band_top_eV": {"300 K": [-0.11, -0.05, 0.02, 0.14], "600 K": [-0.28, -0.16, -0.04, 0.12], "900 K": [-0.48, -0.3, -0.12, 0.09]}, "conductivity_mass_in_electron_masses": {"300 K": [1.9, 1.9, 1.9, 2.1], "600 K": [2.1, 2.1, 2.1, 2.3], "900 K": [2.3, 2.3, 2.3, 2.5]}, "seebeck_mass_in_electron_masses": {"300 K": [2.1, 2.1, 2.3, 3.3], "600 K": [2.6, 2.6, 2.7, 2.8], "900 K": [2.6, 2.6, 2.6, 2.5]}, "highest_power_factor_over_relaxation_time_1e10_W_per_m_K2_s": {"300 K": 11, "600 K": 24, "900 K": 33}, "doping_at_that_power_factor_per_cm3": {"300 K": 8e+20, "600 K": 8e+20, "900 K": 1e+21}, "seebeck_coefficient_at_that_power_factor_microvolt_per_K": {"300 K": 106, "600 K": 157, "900 K": 174}, "gap_of_these_bands_eV": 4.25}, "structure": {"cell": {"a": 9.42}, "sites": [["Bi", "8a", 0.0311, 0.0311, 0.0311], ["C", "12b", 0.3332, 0, 0.25], ["O", "12b", 0.4684, 0, 0.25], ["O", "24c", 0.0006, 0.1307, 0.2668]], "relaxed_in": "r²SCAN", "starting_structure": "a guess, made by putting other elements into another crystal's structure, and relaxing or resizing it with learned potentials"}, "ground_state": {"method": "r²SCAN", "program": "dft", "energy_above_hull_meV_per_atom": 0, "magnetic_order": "none"}, "notes_on_the_results": {"notes": ["The bands are r²SCAN's, corrected by a fit to HSE06's own levels at 33 k-points. Near the edges the fit misses a point that is left out of it by about 2 meV, on average.", "The bands have a gap of 4.25 eV, against a gap of 3.50 eV in r²SCAN with spin–orbit coupling.", "Within 0.3 eV of their top, the valence bands have maxima at H (one valley) and at Γ (one valley, shared by 2 bands, 0.16 eV lower). Valleys with a barrier of under 15 meV between them count as one.", "The remaining notes are on the crystal's structure and ground state.", "Without spin–orbit coupling, a wide gap in r²SCAN of an oxide of Bi is typically within about 10% of the measured edge of absorption."]}, "run_times": {"this_property": ["r²SCAN+SOC single point with band energies, 4 runs (28 atoms, 3×3×3 k-mesh): from 16 s (bands at 2 k-points) to 79 s (bands at 64 k-points) on 16 vCPUs, summing to 2.2 min.", "Gaussian-process model of a hybrid's correction to the bands, 3 runs: 1 s each on 4 vCPUs (AMD EPYC), summing to 3 s.", "HSE06+SOC single point with band energies, 3 runs (28 atoms, 2×2×2 k-mesh, light settings): from 1.8 min (bands at 12 k-points) to 4.0 min (bands at 9 k-points) on 32 vCPUs, summing to 8.6 min.", "BoltzTraP2, band interpolation and Boltzmann transport (28 atoms, 22 bands, 53 irreducible k-points): 4 s on 4 vCPUs (AMD EPYC).", "BoltzTraP2, band interpolation and search for valleys (28 atoms, 22 bands, 53 irreducible k-points): 3 s on 4 vCPUs (AMD EPYC).", "Together these used 5.2 vCPU-hours."]}}